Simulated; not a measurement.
{"formula": "MgMn2GaO6", "space_group": "P1", "property": "Bader charges", "method": {"name": "r²SCAN+U (U = 1.7 eV on Mn), with Bader's analysis of the density", "program": "our DFT code", "known_error": "In our tests on over 100 crystals, our DFT code's and VASP's mean charges of an element differed by 0.01 e in the median, and by about 0.3 e at most, in perchlorates, where our DFT code's match a calculation with all the electrons."}, "notes": ["Sites are numbered by element in the order of the structure's list, and are given only where an element's atoms differ by 0.05 e or more.", "A Bader charge is not an oxidation state: in a salt it's usually smaller, and in an alloy it also counts how the atoms share the space.", "Our own script averages the atoms' charges, and gives any maximum of the density on a bond between two like atoms of a non-metal or metalloid to those atoms.", "Electrons between the atoms, as in an electride, count as an atom's unless the density has a maximum there.", "The remaining notes are on the crystal's structure and ground state.", "r²SCAN+U can choose the wrong magnetic order, or give one to a crystal that really has none."], "caution": "The crystal's structure or ground state is in some doubt; see the notes after the results.", "structure": {"cell": {"a": 4.923, "b": 5.014, "c": 5.272, "alpha": 63.24, "beta": 89.88, "gamma": 61.14}, "sites": [["Mg", "1a", 0, 0, 0], ["Mn", "1a", 0.2094, 0.579, 0.617], ["Mn", "1a", 0.7154, 0.5667, 0.1311], ["Ga", "1a", 0.5073, 0.9841, 0.5192], ["O", "1a", 0.1256, 0.0507, 0.3478], ["O", "1a", 0.3115, 0.1129, 0.8124], ["O", "1a", 0.43, 0.4586, 0.34], ["O", "1a", 0.5849, 0.4854, 0.8321], ["O", "1a", 0.8154, 0.7589, 0.3386], ["O", "1a", 0.9238, 0.7484, 0.8286]], "relaxed_in": "r²SCAN+U (U = 1.7 eV on Mn)", "starting_structure": "a calculated one from the Alexandria database"}, "values": {"mean_charges_e": {"Mg": 1.76, "Mn": 1.93, "Ga": 2.0, "O": -1.27}, "charges_of_unlike_sites_e": {"Mn1": 2.0, "Mn2": 1.86, "O1": -1.3, "O2": -1.29, "O3": -1.24, "O4": -1.26, "O5": -1.25, "O6": -1.27}, "mean_basin_volumes_Å3": {"Mg": 4.6, "Mn": 7.3, "Ga": 7.1, "O": 11.9}}, "ground_state": {"method": "r²SCAN+U", "program": "our DFT code", "energy_above_hull_meV_per_atom": 44, "magnetic_order": "ferromagnetic", "kind_of_order_is_decided_in_this_method": false}, "notes_on_the_results": {"notes": ["The remaining notes are on the crystal's structure and ground state.", "The gap depends on the magnetic order: on the k-points of the final runs in r²SCAN+U, an order with opposed spins at +5.9 meV per Mn has a gap of about 0.5 eV, where the given order has none.", "The crystal comes out as a metal with its U, which suits insulators: a U favours moments, and an order of charges or orbitals that would open a gap can be missed."]}, "run_times": {"this_property": ["Our DFT code, r²SCAN+U single point with Bader charges (10 atoms, 960 k-points, spin-polarised): 2.0 min on 16 vCPUs (AMD EPYC)."]}}